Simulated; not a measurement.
{"formula": "C", "space_group": "Fd-3m", "property": "surface energy and band edges", "of": {"face": "(1 1 1)", "termination": "C, with C at 0.51 Å beneath it as cut"}, "method": {"name": "r²SCAN on a slab, with HSE06 for the band edges that are marked so", "program": "dft", "known_error": "In our tests on ten faces, ionisation energies were on average 0.4 eV off in HSE06 and 0.8 in r²SCAN, and up to 1.1 and 1.7 too low (MgO), and seven faces' affinities 0.3 and 0.4 eV off on average, and up to 0.9 and 1.2; the surface energy is untested."}, "notes": ["The band edges given are the crystal's own.", "Broken C–C bonds may be left dangling, and a face that rebonds can have a far lower energy and other band edges.", "The surface stress is rough: in our test on one face of a metal, it went from 0.8 to 1.9 N/m with the mesh and the thickness.", "The cut breaks 18.2 C–C (1.54 Å) bonds per nm², for the two new faces together.", "The slab is bare and stoichiometric. A learned potential (PET-OMat) chose its cut and starting positions, from which r²SCAN relaxed it, with its middle held. A reconstruction may have been missed.", "The remaining notes are on the crystal's structure and ground state.", "A real form can lie above another if it is made at high pressure or temperature. DFT can also misrank two forms, as r²SCAN puts rutile above anatase, and hcp Co above bcc.", "The gap in r²SCAN is typically 20 to 30% too narrow, by our tests."], "caution": "Some of these results are doubtful; see the notes after them.", "structure": {"origin_choice": 2, "cell": {"a": 3.56}, "sites": [["C", "8a", 0.125, 0.125, 0.125]], "relaxed_in": "r²SCAN", "starting_structure": "a measured one from the Crystallography Open Database", "slab": {"atoms": 22, "thickness_A": 22.6, "surface_cell": {"a": 2.52, "b": 2.52, "gamma": 120.0}}}, "values": {"surface_energy_J_per_m2": 6.17, "ionisation_energy_eV": 7.13, "electron_affinity_eV": 2.77, "ionisation_energy_hse06_eV": 7.66, "electron_affinity_hse06_eV": 2.35, "work_function_eV": 4.88, "gap_at_face_eV": 0.0, "tensile_surface_stress_averaged_over_directions_N_per_m": 0.7, "outer_atoms_move_out_from_slab_middle_A": {"C": -0.11}}, "measured": ["The measured electron affinity is 0.5 eV, on the (100) face, for the bare surface with a 2×1 reconstruction (quoted by Nebel, arXiv:2005.03893, 2020).", "The measured electron affinity is 0.38 eV, on the (111) face, for the bare surface with a 2×1 reconstruction, on a single crystal (quoted by Nebel, arXiv:2005.03893, 2020).", "A measured value depends on the face, and on how clean and flat the surface was.", "Measured: electron affinity -1.27 eV (diamond, (111) face, hydrogen-terminated 1x1:H surface).", "Measured: electron affinity -1.3 eV (diamond, (111) face, hydrogen-terminated surface).", "Measured: ionisation energy 6.25 eV (diamond, single crystal, (111) face, 2x1 reconstruction).", "Measured: surface energy 5.5 J/m² (diamond, single crystal, (111) face).", "Measured: surface energy 5.5 J/m² (diamond, single crystal, (111) face, cleavage energy, natural diamond).", "Measured: surface energy 5.5 J/m² (diamond, (111) face, cleavage plane).", "Measured on C (diamond, Fd-3m): work function 4.8 eV (natural diamond).", "Measured on C (diamond, Fd-3m): work function 4.8 eV (photoelectric)."], "ground_state": {"method": "r²SCAN", "program": "dft", "energy_above_hull_meV_per_atom": 113, "magnetic_order": "none"}, "notes_on_the_results": {"notes": ["The face has states of its own at the Fermi level. Moments or a larger reconstruction could open a gap and lower the energy.", "HSE06 was run on a mesh that is coarse for a slab with no gap, so its band edges are less sure.", "The remaining notes are on the crystal's structure and ground state.", "Another structure of this formula, a measured one (COD 1200018) in space group R-3m, whose strongest bonds, judged by their lengths, form layers, lies 113 meV per atom below the crystal."]}, "run_times": {"this_property": ["The learned potential PET-OMat, screening and relaxations of candidate slabs, 4 runs (at most 128 atoms): from 32 s (1 face) to 1.9 min (7 faces) on 16 vCPUs, summing to 4.0 min.", "r²SCAN relaxation in a fixed cell, 2 runs (cell with vacuum): 10 s (16 atoms, 49 k-points, 5 steps) and 13 s (24 atoms, 35 k-points, 4 steps) on 4 vCPUs (AMD EPYC).", "r²SCAN relaxation in a fixed cell, 8 runs (cell with vacuum): from 8 s (16 atoms, 225 k-points, 2 steps) to 2.7 min (48 atoms, 90 k-points, 6 steps) on 16 vCPUs, summing to 8.1 min.", "r²SCAN single point, 11 runs: from 2 s (4 atoms, 448 k-points) to 37 s (32 atoms, 96 k-points, cell with vacuum) on 4 vCPUs, summing to 2.6 min.", "r²SCAN single point, 5 runs: from 8 s (22 atoms, 484 k-points, cell with vacuum) to 59 s (64 atoms, 176 k-points, cell with vacuum) on 16 vCPUs, summing to 1.8 min.", "HSE06 single point with band energies (2 atoms, 432 k-points, bands at 2 k-points): 8 s on 16 vCPUs (Intel Xeon).", "r²SCAN single point with band energies, 2 runs (2 atoms, bands at 1 k-point): 1 s (432 k-points) and 1 s (8×8×8 k-mesh) on 4 vCPUs (AMD EPYC).", "r²SCAN single point with band energies (48 atoms, 32 k-points, bands at 48 k-points, cell with vacuum): 21 s on 16 vCPUs (Intel Xeon).", "HSE06 single point, 4 runs (cell with vacuum): from 13 s (16 atoms, 64 k-points) to 2.2 min (48 atoms, 24 k-points) on 16 vCPUs, summing to 3.5 min.", "Together these used 5.0 vCPU-hours.", "These runs were for 4 cuts of its faces together."]}}